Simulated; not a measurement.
{"formula": "CdCr2O4", "space_group": "Fd-3m", "property": "the optical frequencies, with the atoms that move in each", "method": {"name": "lattice dynamics at Γ, starting from the crystal as relaxed in SCAN", "program": "VASP 6.6.1", "run_in": "SCAN", "as_run": ["VASP calculated the vibrations at Γ from displacements in SCAN, for the relaxed crystal, in its magnetic order and averaged over that order's domains."], "in_general": "The harmonic frequencies at the zone centre of the primitive cell are calculated in the ground state's own method and magnetic order, for a metal or an insulator. They leave out the longitudinal shift, anharmonicity and the rest of the zone, so they can't show that a crystal is stable. Against 15 or more crystals' measurements, r²SCAN's and HSE06's highest frequency was typically 2 or 3% off, more if soft. Our DFT code gives the force constants, or VASP the forces on displaced atoms, from which our own scripts take them. The scripts impose the crystal's symmetry and the acoustic sum rule, and find the modes."}, "notes": ["VASP calculated the vibrations at Γ from displacements in SCAN, for the relaxed crystal, in its magnetic order and averaged over that order's domains."], "values": {"lowest_optical_vibration_at_Γ_in_cm⁻¹": 132, "highest_vibration_at_Γ_without_the_longitudinal_shift_in_cm⁻¹": 695}, "structure": {"origin_choice": 2, "cell": {"a": 8.592}, "sites": [["Cd", "8a", 0.125, 0.125, 0.125], ["Cr", "16d", 0.5, 0.5, 0.5], ["O", "32e", 0.2684, 0.2684, 0.2684]], "relaxed_in": "SCAN", "starting_structure": "a measured one from the Crystallography Open Database"}, "notes_on_the_results": {"notes": ["Optical vibrations at Γ in cm⁻¹, each with the element that has the largest share of its kinetic energy: 132 (×3, 96% Cd), 147 (×3, 51% Cd), 199 (×3, 74% Cr), 300 (×2, 99% Cr), 356 (×3, 83% Cr), 402 (×3, 100% O), 424 (×3, 74% O), 444 (×2, 100% O), 449 (98% Cr), 460 (×2, 99% O), 461 (×3, 67% O), 494 (×3, 98% O), 599 (×3, 98% O), 603 (×3, 84% O), 667 (98% O), 695 (100% O). In a polar crystal these are the transverse frequencies.", "Each element's frequency in cm⁻¹, if one of its atoms moved in every primitive cell, all in step, with the other atoms held, as a root mean square over sites and directions: Cd 162, Cr 333 and O 492. The root mean square of all the frequencies at Γ, with the three acoustic ones as zero, is 417 cm⁻¹."]}, "run_times": {"this_calculation": ["VASP, SCAN forces in one displaced cell for Γ phonons, 14 runs (28 atoms, 64 k-points, spin-polarised): 25 to 45 min each on 16 vCPUs, summing to 8.6 h."]}}